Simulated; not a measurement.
{"formula": "SrCaCrNbO6", "space_group": "Pc", "property": "Bader charges", "method": {"name": "r²SCAN+U (U = 1 eV on Cr), with Bader's analysis of the density", "program": "our DFT code", "known_error": "In our tests on over 100 crystals, our DFT code's and VASP's mean charges of an element differed by 0.01 e in the median, and by about 0.3 e at most, in perchlorates, where our DFT code's match a calculation with all the electrons."}, "notes": ["A Bader charge is not an oxidation state: in a salt it's usually smaller, and in an alloy it also counts how the atoms share the space.", "Our own script averages the atoms' charges, and gives any maximum of the density on a bond between two like atoms of a non-metal or metalloid to those atoms.", "The remaining notes are on the crystal's structure and ground state.", "In our tests on oxides, the gap in r²SCAN with a U missed measured ones by 0.5 eV on average, and was about as often too wide as too narrow.", "r²SCAN+U can choose the wrong magnetic order, or give one to a crystal that really has none."], "structure": {"cell": {"a": 5.507, "b": 5.541, "c": 9.541, "beta": 125.2}, "sites": [["Sr", "2a", 0, 0.2304, 0], ["Ca", "2a", 0.4867, 0.2882, 0.4982], ["Cr", "2a", 0.2462, 0.2488, 0.7494], ["Nb", "2a", 0.7468, 0.2478, 0.2501], ["O", "2a", 0.0707, 0.0372, 0.2872], ["O", "2a", 0.4427, 0.4747, 0.2212], ["O", "2a", 0.4969, 0.0365, 0.7115], ["O", "2a", 0.55, 0.2669, -0.0001], ["O", "2a", 0.9211, 0.2405, 0.4994], ["O", "2a", 1.0024, 0.4755, 0.7801]], "relaxed_in": "r²SCAN+U (U = 1 eV on Cr)", "starting_structure": "a calculated one from the Materials Project"}, "values": {"mean_charges_e": {"Sr": 1.62, "Ca": 1.62, "Cr": 1.9, "Nb": 2.82, "O": -1.33}, "mean_basin_volumes_Å3": {"Sr": 15.1, "Ca": 11.8, "Cr": 7.5, "Nb": 8.7, "O": 12.6}}, "ground_state": {"method": "r²SCAN+U", "program": "our DFT code", "energy_above_hull_meV_per_atom": 13, "magnetic_order": "antiferromagnetic"}, "run_times": {"this_property": ["Our DFT code, r²SCAN+U single point with Bader charges (40 atoms, 75 k-points, spin-polarised): 55 s on 16 vCPUs (AMD EPYC)."]}}